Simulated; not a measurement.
{"formula": "Rb2Pm2US6", "space_group": "C2/m", "property": "Bader charges", "method": {"name": "r²SCAN+rVV10, with Bader's analysis of the density", "program": "our DFT code", "known_error": "In our tests on ten compounds of lanthanides with 4f in the core, our DFT code's charge on the lanthanide was 0.03 to 0.08 e higher than VASP's, and no other element's differed by more."}, "notes": ["A Bader charge is not an oxidation state: in a salt it's usually smaller, and in an alloy it also counts how the atoms share the space.", "Our own script averages the atoms' charges, and gives any maximum of the density on a bond between two like atoms of a non-metal or metalloid to those atoms.", "The values leave out spin–orbit coupling.", "The remaining notes are on the crystal's structure and ground state.", "Pm is calculated as trivalent, with its 4f electrons held in the core, so their moment and levels are left out. Its PAW file is pslibrary's, regenerated with an added f projector that was set by agreement with VASP.", "A partly filled 5f shell has several states in r²SCAN, and a calculation can end in one that is up to 0.1 eV per atom above the lowest, with another gap and another ranking of the magnetic orders.", "The ground state's moments on uranium are the spins alone, without the orbital moments that spin–orbit coupling brings. The real moments on uranium, and their order, may be quite different, or they may vanish.", "r²SCAN puts the filled 5f levels of uranium too high and the empty ones too low, so the real gap may be much wider than r²SCAN's.", "r²SCAN+rVV10 can choose the wrong magnetic order, or give one to a crystal that really has none."], "caution": "The crystal's structure or ground state is in some doubt; see the notes after the results.", "values": {"mean_charges_e": {"Rb": 0.82, "Pm": 1.95, "U": 2.14, "S": -1.28}, "mean_basin_volumes_Å3": {"Rb": 28.9, "Pm": 18.6, "U": 19.7, "S": 34.5}}, "structure": {"cell": {"a": 7.139, "b": 12.251, "c": 8.083, "beta": 107.28}, "sites": [["Rb", "4g", 0, 0.1701, 0], ["Pm", "4h", 0, 0.3347, 0.5], ["U", "2c", 0, 0, 0.5], ["S", "4i", 0.2563, 0, 0.3078], ["S", "8j", 0.2257, 0.162, 0.6912]], "relaxed_in": "r²SCAN+rVV10", "starting_structure": "a calculated one from the Alexandria database"}, "ground_state": {"method": "r²SCAN+rVV10", "program": "our DFT code", "energy_above_hull_meV_per_atom": 21, "magnetic_order_without_4f_moments": "antiferromagnetic", "kind_of_order_is_decided_in_this_method": false}, "notes_on_the_results": {"notes": ["The basins leave out 5% of the cell, where the density is under 0.001 electrons per bohr³.", "The remaining notes are on the crystal's structure and ground state.", "The magnetic order is undecided, since the lowest states are too close to rank with confidence.", "A further run in VASP shows that spin–orbit coupling may open, close or invert a gap in the ground state."]}, "run_times": {"this_property": ["Our DFT code, r²SCAN+rVV10 single point with Bader charges (22 atoms, 72 k-points, spin-polarised): 3.3 min on 16 vCPUs (Intel Xeon)."]}}